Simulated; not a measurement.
{"case": "Se in place of Ge or Si at the interface of Ge on Si(110)", "method": "The results below are calculated by density functional theory, and not measured. Each follows the name of its functional. The learned potential PET-MAD relaxed 183 starting structures. From its lowest and displacements of the best, r²SCAN in our DFT code (PAW, 500 eV, Gaussian smearing of 0.1 eV) relaxed 20 to 0.02 eV/Å on a shifted 3×3 k-mesh, and gave the listed sites' values on 9×6. The cell keeps the clean superlattice's size. HSE06, also in our DFT code, ran on the whole cell at r²SCAN's structures. Its value is its difference from r²SCAN on 3×3, added to r²SCAN's. Taking that on 2×2 instead moves the energies and shifts that are given by up to 0.01 eV. Band edges are the bulk crystal's in the same functional, placed in the cell by the potential at its atoms. For the lower density, only each region's lowest site, and any undistorted rival of a distorted one, were relaxed again by r²SCAN in a wider cell, with spin where they had it and values on 4×4. The meshes leave a change of under about 0.03 eV between the densities unresolved. A site has spin only where a moment is given. Nothing has spin–orbit coupling.", "check_against_measurements": "Eight partition energies, of B, P and As between Si or Ge and SiGe and of Be and Zn at junctions on GaAs and InP, were compared with values worked out from measured concentrations, after scaling to the measured alloy where that differed. r²SCAN had the preferred side right in all eight and missed them by 0.05 eV (root mean square), and HSE06 by 0.07 eV, against 0.12 eV for guessing no preference. Arsenic was tested only against Ge, and the values on Si are means over two ordered alloys, of which that with 25% Ge gave P no preference. No measurement tested the segregation energies to the interface itself, the shifts, the offsets, any interstitial, any other dopant or host, or any other sort of junction.", "numerical_checks": "In 13 cases at such junctions, r²SCAN single points in VASP came within 0.02 eV of our DFT code's for one segregation energy each and any shift, and a finer k-mesh moved those by up to 0.02 eV. A longer search found no lower site for that energy. In eight more, with Li, Na, Cu, Br, Tl, Pb, Sc and Cd, r²SCAN in VASP came within 0.03 eV.", "limits": "This is one ordered interface at 0 K, with one dopant atom in each cell. It has no steps, dislocations, vacancies, clusters or second phases, which can dominate a real sample, and nothing tests whether so much of the dopant would dissolve.", "interface": "Calculated figures here are r²SCAN's, unless another method is named. The cell is a coherent (110) superlattice of 27 Å of Si and 29 Å of Ge, in the diamond structure, at r²SCAN's lattice constant of Si (a = 5.444 Å). The Ge is compressed by 4.1% in the plane. In r²SCAN the clean cell has a gap of only 0.04 eV on a k-mesh through Γ, so a small shift of the bands can move charge between the layers. The strained Ge's own valence and conduction bands overlap slightly in r²SCAN. The atoms and the period were relaxed in r²SCAN from the ideal lattice's sites. No intermixed or stepped interface was tried, and there are no dislocations.", "definitions": "The segregation energy is that of the cell with Se on the lowest site found at the interface, less that with it on the lowest found in one side's interior, both in place of Ge or Si. It is negative where the dopant prefers the interface, which reaches from about 5.0 Å under the boundary to 4.1 Å over it. The boundary is the height at which Si, below, meets Ge. The energies in sites count from that lowest site at the interface. Every cell is neutral and has one dopant, so in an interior too the dopants form a sheet. Its carriers can pass to the other side, 1 to 2 nm away, so that reference isn't a bulk crystal's at a set Fermi level. The shift is the rise that the dopant gives to the bands of Ge against those of Si, from the electrostatic potential at each side's deep atoms, followed along its slope to the boundary. Only one of the cell's two interfaces is doped. An offset is the edge of Ge less that of Si. Se was also tried as an interstitial, with DFT only where the potential put that near the lowest. Sites that replace different atoms are compared at the chemical potentials that the crystals Si and Ge set.", "dopant_density_in_1e14_per_cm2": 1.59, "segregation_energy_eV": {"from the interior of Si": {"r2SCAN": -0.08, "HSE06": -0.16}, "from the interior of Ge": {"r2SCAN": 0.04, "HSE06": 0.04}}, "band_offset_shift_eV": {"r2SCAN": null, "HSE06": null}, "lowest_site_at_the_interface": {"relaxed_in": "r2SCAN", "place": "the second atomic layer of Ge", "sort": "in place of Ge", "height_over_the_boundary_A": 3.0, "neighbours": "4 Ge at 2.51 to 2.64 Å", "replaces_atom": 91}, "partition_energy_eV": {"inside Ge less inside Si": {"r2SCAN": -0.12, "HSE06": -0.2}}, "band_offsets_eV": {"r2SCAN": {"clean": {"valence": 0.85, "conduction": 0.02}}, "HSE06": {"clean": {"valence": 0.9, "conduction": -0.02}}}, "at_a_lower_density_in_r2SCAN": {"dopant_density_in_1e14_per_cm2": 0.8, "segregation_energy_eV": {"from the interior of Si": -0.11, "from the interior of Ge": 0.06}, "band_offset_shift_eV": null, "neighbours_at_the_interface": "4 Ge at 2.51 to 2.62 Å"}, "sites": [{"relaxed_in": "r2SCAN", "place": "the interior of Si", "sort": "in place of Si", "height_over_the_boundary_A": -14.4, "neighbours": "4 Si at 2.53 to 2.55 Å", "replaces_atom": 37, "counts_as_the_interface": false, "energy_eV": {"r2SCAN": 0.08, "HSE06": 0.16}}, {"relaxed_in": "r2SCAN", "place": "the fifth atomic layer of Si", "sort": "in place of Si", "height_over_the_boundary_A": -8.7, "neighbours": "4 Si at 2.54 to 2.55 Å", "replaces_atom": 55, "counts_as_the_interface": false, "energy_eV": {"r2SCAN": 0.09}}, {"relaxed_in": "r2SCAN", "place": "the third atomic layer of Si", "sort": "in place of Si", "height_over_the_boundary_A": -4.8, "neighbours": "4 Si at 2.53 to 2.56 Å", "replaces_atom": 67, "counts_as_the_interface": true, "energy_eV": {"r2SCAN": 0.09}, "band_offset_shift_eV": {"r2SCAN": null}}, {"relaxed_in": "r2SCAN", "place": "the second atomic layer of Si", "sort": "in place of Si", "height_over_the_boundary_A": -2.9, "neighbours": "4 Si at 2.53 to 2.56 Å", "replaces_atom": 73, "counts_as_the_interface": true, "energy_eV": {"r2SCAN": 0.12}, "band_offset_shift_eV": {"r2SCAN": null}}, {"relaxed_in": "r2SCAN", "place": "the first atomic layer of Si", "sort": "in place of Si", "height_over_the_boundary_A": -1.0, "neighbours": "3 Si at 2.49 to 2.52 Å and 1 Ge at 2.69 Å", "replaces_atom": 79, "counts_as_the_interface": true, "energy_eV": {"r2SCAN": 0.14}, "band_offset_shift_eV": {"r2SCAN": null}}, {"relaxed_in": "r2SCAN", "place": "the first atomic layer of Ge", "sort": "in place of Ge", "height_over_the_boundary_A": 0.9, "neighbours": "1 Si at 2.51 Å and 3 Ge at 2.53 to 2.70 Å", "replaces_atom": 85, "counts_as_the_interface": true, "energy_eV": {"r2SCAN": 0.03, "HSE06": 0.06}, "band_offset_shift_eV": {"r2SCAN": null, "HSE06": null}}, {"relaxed_in": "r2SCAN", "place": "the second atomic layer of Ge", "sort": "in place of Ge", "height_over_the_boundary_A": 3.0, "neighbours": "4 Ge at 2.51 to 2.64 Å", "replaces_atom": 91, "counts_as_the_interface": true, "energy_eV": {"r2SCAN": 0.0, "HSE06": 0.0}, "band_offset_shift_eV": {"r2SCAN": null, "HSE06": null}}, {"relaxed_in": "r2SCAN", "place": "the interior of Ge", "sort": "in place of Ge", "height_over_the_boundary_A": 13.3, "neighbours": "4 Ge at 2.50 to 2.63 Å", "replaces_atom": 121, "counts_as_the_interface": false, "energy_eV": {"r2SCAN": -0.04, "HSE06": -0.04}}], "change_in_an_electrons_potential_energy": {"about": "In r²SCAN, with the dopant on that lowest site: the median over the other atoms in slices of 4 Å, against the deep atoms of Si.", "height_over_the_boundary_A": [-25, -21, -17, -13, -10, -6, -2, 2, 6, 10, 14, 18, 23, 27], "eV": [-0.01, 0.0, 0.01, 0.0, -0.01, -0.05, -0.13, -0.35, -0.22, -0.11, -0.06, -0.04, -0.02, -0.02]}, "why_null": ["For r²SCAN's shift, HSE06's shift, the lower density's shift and a shift in sites: the doped cell has a partly filled band or bent bands, so that the shift depends on where it's read."], "structures": {"about": "Cartesian positions in Å, both relaxed in r²SCAN. The doped one has the lowest site at the interface, and began from PET-MAD's relaxed structure. Atoms count from 1.", "cell": [[6.668, 0.0, 0.0], [0.0, 9.4299, 0.0], [0.0, 0.0, 55.6069]], "boundary_z": 26.69, "clean": ["Si -0.008 0.008 0.714", "Si 2.214 3.151 0.714", "Si 4.436 6.295 0.714", "Si 4.455 8.639 0.714", "Si 0.010 2.352 0.714", "Si 2.232 5.495 0.714", "Si 1.113 8.643 2.623", "Si 3.336 2.357 2.623", "Si 5.559 5.500 2.623", "Si 3.331 0.003 2.623", "Si 5.554 3.147 2.623", "Si 1.109 6.290 2.623", "Si 4.445 8.645 4.545", "Si -0.001 2.358 4.545", "Si 2.222 5.502 4.545", "Si -0.001 0.001 4.545", "Si 2.222 3.145 4.545", "Si 4.444 6.288 4.545", "Si 3.334 0.001 6.469", "Si 5.557 3.144 6.469", "Si 1.111 6.287 6.470", "Si 1.111 8.645 6.469", "Si 3.333 2.359 6.469", "Si 5.556 5.502 6.469", "Si -0.001 0.000 8.394", "Si 2.222 3.144 8.394", "Si 4.445 6.287 8.394", "Si 4.444 8.645 8.394", "Si -0.001 2.358 8.394", "Si 2.222 5.501 8.394", "Si 1.110 8.644 10.318", "Si 3.333 2.358 10.318", "Si 5.556 5.501 10.318", "Si 3.333 0.000 10.319", "Si 5.556 3.143 10.319", "Si 1.111 6.287 10.319", "Si 4.444 8.644 12.243", "Si -0.001 2.357 12.243", "Si 2.222 5.501 12.243", "Si 0.000 0.000 12.243", "Si 2.223 3.144 12.243", "Si 4.445 6.287 12.243", "Si 3.333 0.000 14.168", "Si 5.556 3.143 14.168", "Si 1.110 6.286 14.168", "Si 1.110 8.644 14.168", "Si 3.332 2.357 14.168", "Si 5.555 5.501 14.168", "Si -0.001 0.000 16.092", "Si 2.222 3.143 16.092", "Si 4.445 6.287 16.092", "Si 4.444 8.644 16.092", "Si -0.001 2.357 16.092", "Si 2.222 5.501 16.092", "Si 1.110 8.644 18.017", "Si 3.333 2.357 18.017", "Si 5.555 5.500 18.017", "Si 3.333 0.000 18.017", "Si 5.556 3.143 18.016", "Si 1.111 6.286 18.017", "Si 4.444 8.644 19.941", "Si -0.001 2.357 19.941", "Si 2.221 5.500 19.941", "Si -0.001 -0.001 19.941", "Si 2.222 3.143 19.941", "Si 4.444 6.286 19.941", "Si 3.334 0.000 21.865", "Si 5.556 3.143 21.866", "Si 1.110 6.287 21.866", "Si 1.111 8.644 21.865", "Si 3.334 2.357 21.865", "Si 5.556 5.500 21.865", "Si -0.004 0.001 23.787", "Si 2.219 3.144 23.787", "Si 4.442 6.288 23.787", "Si 4.447 8.641 23.787", "Si 0.001 2.354 23.787", "Si 2.224 5.498 23.788", "Si 1.119 8.637 25.697", "Si 3.342 2.350 25.696", "Si 5.565 5.492 25.696", "Si 3.324 0.006 25.696", "Si 5.546 3.148 25.696", "Si 1.101 6.293 25.696", "Ge 4.414 8.664 27.679", "Ge -0.031 2.378 27.678", "Ge 2.192 5.520 27.678", "Ge 0.029 -0.022 27.678", "Ge 2.251 3.121 27.678", "Ge 4.474 6.265 27.678", "Ge 3.356 -0.017 29.737", "Ge 5.579 3.126 29.737", "Ge 1.133 6.270 29.737", "Ge 1.086 8.660 29.737", "Ge 3.309 2.374 29.737", "Ge 5.531 5.516 29.737", "Ge 0.020 -0.015 31.788", "Ge 2.242 3.128 31.788", "Ge 4.465 6.271 31.787", "Ge 4.422 8.659 31.788", "Ge -0.024 2.372 31.788", "Ge 2.199 5.515 31.788", "Ge 1.089 8.659 33.836", "Ge 3.311 2.373 33.836", "Ge 5.534 5.515 33.836", "Ge 3.354 -0.014 33.837", "Ge 5.576 3.128 33.837", "Ge 1.131 6.272 33.836", "Ge 4.422 8.659 35.885", "Ge -0.023 2.372 35.886", "Ge 2.199 5.515 35.885", "Ge 0.019 -0.015 35.885", "Ge 2.242 3.128 35.885", "Ge 4.465 6.272 35.885", "Ge 3.354 -0.015 37.935", "Ge 5.577 3.128 37.935", "Ge 1.131 6.272 37.934", "Ge 1.089 8.659 37.934", "Ge 3.311 2.372 37.935", "Ge 5.533 5.516 37.934", "Ge 0.020 -0.015 39.984", "Ge 2.243 3.128 39.984", "Ge 4.465 6.272 39.984", "Ge 4.423 8.659 39.984", "Ge -0.023 2.372 39.984", "Ge 2.199 5.515 39.984", "Ge 1.089 8.659 42.033", "Ge 3.311 2.372 42.033", "Ge 5.534 5.515 42.033", "Ge 3.354 -0.015 42.033", "Ge 5.577 3.128 42.033", "Ge 1.131 6.272 42.033", "Ge 4.423 8.659 44.082", "Ge -0.022 2.372 44.082", "Ge 2.200 5.516 44.082", "Ge 0.021 -0.015 44.083", "Ge 2.243 3.128 44.082", "Ge 4.466 6.272 44.082", "Ge 3.355 -0.015 46.131", "Ge 5.578 3.128 46.132", "Ge 1.132 6.272 46.132", "Ge 1.090 8.659 46.132", "Ge 3.312 2.372 46.131", "Ge 5.534 5.515 46.131", "Ge 0.022 -0.014 48.181", "Ge 2.244 3.128 48.180", "Ge 4.466 6.272 48.180", "Ge 4.424 8.659 48.180", "Ge -0.021 2.373 48.180", "Ge 2.201 5.516 48.180", "Ge 1.091 8.659 50.229", "Ge 3.313 2.373 50.229", "Ge 5.535 5.516 50.229", "Ge 3.356 -0.015 50.229", "Ge 5.579 3.128 50.229", "Ge 1.133 6.271 50.229", "Ge 4.422 8.661 52.279", "Ge -0.023 2.374 52.279", "Ge 2.199 5.518 52.279", "Ge 0.024 -0.016 52.279", "Ge 2.247 3.127 52.279", "Ge 4.469 6.270 52.279", "Ge 3.365 -0.020 54.339", "Ge 5.587 3.122 54.339", "Ge 1.142 6.266 54.339", "Ge 1.082 8.665 54.339", "Ge 3.305 2.379 54.339", "Ge 5.527 5.522 54.339"], "doped": ["Si -0.009 0.005 0.703", "Si 2.214 3.149 0.702", "Si 4.437 6.292 0.702", "Si 4.458 8.634 0.704", "Si 0.012 2.348 0.702", "Si 2.235 5.491 0.702", "Si 1.117 8.639 2.604", "Si 3.339 2.352 2.604", "Si 5.562 5.495 2.604", "Si 3.332 0.000 2.604", "Si 5.554 3.144 2.604", "Si 1.109 6.287 2.604", "Si 4.448 8.640 4.518", "Si 0.002 2.354 4.519", "Si 2.225 5.497 4.519", "Si 0.000 -0.002 4.519", "Si 2.223 3.142 4.519", "Si 4.445 6.285 4.519", "Si 3.334 -0.002 6.435", "Si 5.557 3.141 6.437", "Si 1.111 6.284 6.437", "Si 1.113 8.640 6.436", "Si 3.336 2.354 6.437", "Si 5.558 5.497 6.437", "Si 0.000 -0.002 8.353", "Si 2.222 3.141 8.355", "Si 4.445 6.284 8.355", "Si 4.447 8.640 8.352", "Si 0.001 2.354 8.355", "Si 2.224 5.497 8.355", "Si 1.113 8.640 10.271", "Si 3.335 2.354 10.272", "Si 5.558 5.497 10.273", "Si 3.333 -0.002 10.268", "Si 5.556 3.141 10.273", "Si 1.111 6.284 10.273", "Si 4.446 8.640 12.183", "Si 0.001 2.353 12.191", "Si 2.223 5.497 12.192", "Si -0.001 -0.003 12.188", "Si 2.222 3.141 12.191", "Si 4.444 6.284 12.191", "Si 3.332 -0.002 14.098", "Si 5.556 3.140 14.110", "Si 1.110 6.284 14.111", "Si 1.112 8.640 14.105", "Si 3.334 2.354 14.108", "Si 5.557 5.496 14.110", "Si -0.002 -0.003 16.022", "Si 2.221 3.141 16.028", "Si 4.444 6.283 16.028", "Si 4.446 8.639 16.011", "Si 0.000 2.353 16.029", "Si 2.222 5.497 16.030", "Si 1.112 8.641 17.939", "Si 3.334 2.354 17.945", "Si 5.556 5.496 17.949", "Si 3.333 -0.003 17.922", "Si 5.555 3.140 17.948", "Si 1.110 6.285 17.950", "Si 4.447 8.639 19.829", "Si 0.000 2.353 19.869", "Si 2.222 5.498 19.871", "Si -0.002 -0.003 19.857", "Si 2.221 3.142 19.866", "Si 4.444 6.283 19.869", "Si 3.331 -0.002 21.733", "Si 5.555 3.138 21.791", "Si 1.109 6.287 21.793", "Si 1.113 8.642 21.775", "Si 3.333 2.354 21.783", "Si 5.556 5.494 21.793", "Si -0.006 -0.006 23.695", "Si 2.215 3.150 23.703", "Si 4.443 6.285 23.713", "Si 4.451 8.634 23.630", "Si 0.003 2.347 23.712", "Si 2.224 5.501 23.716", "Si 1.121 8.633 25.605", "Si 3.342 2.352 25.600", "Si 5.568 5.496 25.630", "Si 3.316 0.018 25.489", "Si 5.547 3.150 25.619", "Si 1.107 6.285 25.638", "Ge 4.442 8.655 27.380", "Ge -0.049 2.396 27.622", "Ge 2.206 5.508 27.631", "Ge 0.042 -0.001 27.582", "Ge 2.248 3.089 27.601", "Ge 4.486 6.267 27.614", "Se 3.387 -0.071 29.675", "Ge 5.594 3.130 29.715", "Ge 1.169 6.239 29.715", "Ge 0.955 8.641 29.713", "Ge 3.289 2.434 29.708", "Ge 5.518 5.560 29.719", "Ge 0.026 -0.002 31.837", "Ge 2.243 3.082 31.814", "Ge 4.476 6.296 31.805", "Ge 4.414 8.682 32.013", "Ge -0.043 2.386 31.798", "Ge 2.223 5.491 31.784", "Ge 1.103 8.651 33.879", "Ge 3.311 2.371 33.890", "Ge 5.541 5.529 33.854", "Ge 3.366 -0.009 34.023", "Ge 5.575 3.135 33.866", "Ge 1.148 6.259 33.845", "Ge 4.435 8.651 36.036", "Ge -0.024 2.365 35.917", "Ge 2.203 5.521 35.916", "Ge 0.029 -0.025 35.935", "Ge 2.239 3.134 35.931", "Ge 4.475 6.267 35.920", "Ge 3.359 -0.012 38.053", "Ge 5.580 3.122 37.971", "Ge 1.136 6.274 37.968", "Ge 1.096 8.661 37.990", "Ge 3.312 2.374 37.980", "Ge 5.541 5.509 37.968", "Ge 0.024 -0.017 40.035", "Ge 2.244 3.130 40.025", "Ge 4.471 6.268 40.019", "Ge 4.430 8.654 40.076", "Ge -0.020 2.369 40.021", "Ge 2.204 5.516 40.018", "Ge 1.095 8.659 42.079", "Ge 3.315 2.372 42.070", "Ge 5.540 5.512 42.065", "Ge 3.358 -0.015 42.105", "Ge 5.580 3.127 42.067", "Ge 1.135 6.273 42.065", "Ge 4.429 8.656 44.138", "Ge -0.019 2.370 44.112", "Ge 2.204 5.514 44.110", "Ge 0.023 -0.016 44.121", "Ge 2.245 3.128 44.113", "Ge 4.469 6.270 44.111", "Ge 3.357 -0.015 46.173", "Ge 5.580 3.127 46.155", "Ge 1.135 6.271 46.154", "Ge 1.094 8.657 46.162", "Ge 3.316 2.371 46.156", "Ge 5.539 5.513 46.154", "Ge 0.023 -0.016 48.202", "Ge 2.245 3.128 48.198", "Ge 4.468 6.270 48.197", "Ge 4.428 8.656 48.209", "Ge -0.018 2.370 48.198", "Ge 2.205 5.514 48.197", "Ge 1.094 8.657 50.243", "Ge 3.316 2.370 50.240", "Ge 5.538 5.513 50.239", "Ge 3.357 -0.016 50.247", "Ge 5.579 3.127 50.239", "Ge 1.134 6.271 50.239", "Ge 4.425 8.658 52.287", "Ge -0.020 2.371 52.282", "Ge 2.202 5.515 52.282", "Ge 0.025 -0.018 52.285", "Ge 2.247 3.126 52.282", "Ge 4.470 6.269 52.282", "Ge 3.364 -0.022 54.337", "Ge 5.587 3.121 54.334", "Ge 1.142 6.264 54.334", "Ge 1.085 8.662 54.336", "Ge 3.307 2.376 54.334", "Ge 5.530 5.519 54.334"]}, "run_times": ["r²SCAN relaxation in our DFT code, 21 runs (168 atoms): 146 to 859 s each on 16 vCPUs (AMD EPYC, Intel Xeon).", "search of the dopant's sites with the learned potential PET-MAD (168 atoms): 559 s on 16 vCPUs (AMD EPYC).", "r²SCAN single point in our DFT code, 20 runs (2 to 168 atoms): 4 to 521 s each on 16 vCPUs (AMD EPYC).", "r²SCAN single point in our DFT code, 13 runs (168 to 336 atoms): 218 to 856 s each on 32 vCPUs (AMD EPYC).", "HSE06 single point in our DFT code, 5 runs (168 atoms): 231 to 315 s each on 60 vCPUs (AMD EPYC, Intel Xeon).", "HSE06 single point in our DFT code, 2 runs (2 atoms): 7 to 10 s each on 16 vCPUs (AMD EPYC).", "HSE06 single point in our DFT code, 5 runs (168 atoms): 98 to 166 s each on 32 vCPUs (AMD EPYC).", "r²SCAN relaxation in our DFT code, 4 runs (336 atoms): 156 to 440 s each on 32 vCPUs (AMD EPYC).", "r²SCAN band edges of a bulk crystal in our DFT code, 4 runs (2 atoms): 4 to 11 s each on 16 vCPUs (AMD EPYC).", "HSE06 band edges of a bulk crystal in our DFT code, 2 runs (2 atoms): 6 to 9 s each on 16 vCPUs (AMD EPYC)."]}